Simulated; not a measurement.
{"formula": "SrV(BO3)2", "space_group": "P-1", "property": "altermagnetism and spin splitting", "method": {"name": "r²SCAN+U (U = 1 eV on V)", "program": "dft", "known_error": "Its classing of a given order agreed with a second analysis for all 137 antiferromagnets in our tests, so it is as sure as the calculated order and structure."}, "notes": ["In the calculated order, spins are opposed in half of the V–V pairs at 4.85 Å and in all at 4.94 Å. The real crystal's pattern can be another.", "The remaining notes are on the crystal's structure and ground state.", "r²SCAN+U can choose the wrong magnetic order, or give one to a crystal that really has none.", "A U can give moments to a compound with one d electron that really has none, as it does the metal SrVO₃, and VO₂, whose ions really pair."], "values": {"is_altermagnet": false, "largest_spin_moment_within_a_sphere_μB": 0.81}, "structure": {"cell": {"a": 4.848, "b": 4.849, "c": 6.019, "alpha": 90, "beta": 112.95, "gamma": 118.79}, "sites": [["Sr", "1a", 0, 0, 0], ["V", "1g", 0, 0.5, 0.5], ["B", "2i", 0.4682, 0.2296, 0.6992], ["O", "2i", 0.218, 0.5242, 0.2837], ["O", "2i", 0.2242, 0.3028, 0.6992], ["O", "2i", 0.408, 0.9274, 0.7133]], "relaxed_in": "r²SCAN+U (U = 1 eV on V)", "starting_structure": "a calculated one from the Alexandria database"}, "ground_state": {"method": "r²SCAN+U", "program": "dft", "energy_above_hull_meV_per_atom": 47, "magnetic_order": "antiferromagnetic"}, "notes_on_the_results": {"notes": ["It isn't an altermagnet, since a translation takes one spin's atoms to the other's, which makes the two spins' bands the same at every k-point. None of the orders that were searched is one."]}}